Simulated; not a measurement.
{"material": "amorphous Zr₀.₆Mg₀.₄O₁.₆ on Si", "family": "amorphous insulators on silicon, germanium and other cubic channels", "design": {"channel": "Si", "host": "Zr", "guest": "Mg", "share": 0.4, "nitrogen": 0}, "what": "one cell of amorphous Zr₀.₆Mg₀.₄O₁.₆", "formula": "Mg16Zr24O64", "method": "Quenched from the melt with the learned potential PET-MAD, which also gave the vibrations, and relaxed with its cell in r²SCAN (our DFT code). The gap with vibrations is from one snapshot, so its difference from the gap at rest is noisy. A gap is at Γ. It passes over one filled level for every 20 anions, and up to as many empty ones that are spread over fewer than ten atoms. The optical permittivity is from r²SCAN in VASP.", "check_against_measurements": {"summary": "This method failed its check, against internal photoemission from one group on 12 channels and photoemission from seven groups on silicon. Between channels, a change in the insulator's conduction edge over the channel's valence edge was 0.68 eV off (root mean square), where 0.5 was allowed and predicting no change gives 0.70. A change of insulator was 0.69 eV off for electrons, against 0.64, and 0.87 for holes, against 0.92. Without silica, both were about twice as far off as predicting no change. Against internal photoemission, the conduction edges of insulators other than silica lay 0.5 eV too low on silicon, on average, and 0.5 eV too high on germanium. Barriers for holes were 0.7 eV too high on average, and Al₂O₃'s and HfO₂'s on silicon 0.9 to 2.3 eV too high. Nine of the alloy channels weren't compared, SiGe among them. The channel's gap, which the barrier for electrons subtracts, is unchecked, as are the density, the permittivity and the bonds.", "properties": {}}, "caveats": ["By our own rule, a cell is partly crystallised if its cations' strongest Bragg peak is over half a perfect crystal's. Glassy ones have 0.15 to 0.4 of it, and some lie between.", "The hybrid's gaps of these glasses can miss those of real films by about 2 eV either way. Silica's is 9.9 eV against a measured 8.9 (Afanas'ev and Stesmans, 2000)."], "quench_ps": 14.1, "partly_crystallised": false, "density_g_cm3": 4.467, "optical_permittivity_zz": 3.823, "gap_ev": {"r2scan": 4.603, "hse06": 5.535, "dielectric_dependent_pbe0": 6.404, "dielectric_dependent_pbe0_with_vibrations": 6.143}, "cations": {"Mg": {"anions_around": 5.062, "median_bond_angstrom": 2.046}, "Zr": {"anions_around": 6.375, "median_bond_angstrom": 2.132}}, "largest_force_left_ev_angstrom": 0.028, "structure_from_learned_potential": {"lattice_angstrom": [[11.027, 0.0, 0.0], [0.0, 11.027, 0.0], [0.0, 0.0, 11.027]], "sites_fractional": [["O", 0.7764, 0.6756, 0.0115], ["O", 0.4571, 0.2441, 0.7668], ["Zr", 0.9609, 0.4733, 0.8933], ["O", 0.4088, 0.7897, 0.9671], ["Mg", 0.2376, 0.8991, 0.6135], ["Zr", 0.5508, 0.3739, 0.5495], ["O", 0.8764, 0.4406, 0.0588], ["O", 0.8941, 0.3258, 0.5779], ["Zr", 0.7953, 0.5883, 0.1661], ["O", 0.3184, 0.12, 0.3151], ["O", 0.9757, 0.8211, 0.4563], ["Zr", 0.4112, 0.9192, 0.8131], ["Zr", 0.4825, 0.118, 0.2269], ["O", 0.59, 0.1308, 0.0766], ["O", 0.1269, 0.0791, 0.4486], ["Zr", 0.7829, 0.1963, 0.6738], ["Mg", 0.0585, 0.6895, 0.3505], ["O", 0.3973, 0.2525, 0.5072], ["Zr", 0.0205, 0.7018, 0.6294], ["O", 0.3014, 0.7778, 0.7235], ["Zr", 0.1874, 0.2497, 0.9935], ["Zr", 0.5014, 0.8718, 0.4816], ["Mg", 0.8448, 0.7231, 0.8451], ["Mg", 0.2158, 0.9919, 0.0548], ["O", 0.1719, 0.2405, 0.805], ["Zr", 0.8264, 0.4878, 0.627], ["O", 0.5408, 0.7858, 0.7756], ["O", 0.9874, 0.1208, 0.6734], ["Zr", 0.698, 0.0138, 0.9651], ["O", 0.678, 0.5181, 0.5235], ["O", 0.5218, 0.0363, 0.8884], ["Zr", 0.1942, 0.735, 0.8794], ["O", 0.6414, 0.2031, 0.2897], ["Mg", 0.4583, 0.134, 0.6313], ["O", 0.8883, 0.2847, 0.2363], ["O", 0.4522, 0.2967, 0.1755], ["Zr", 0.7192, 0.2735, 0.1383], ["Mg", 0.661, 0.4457, 0.8544], ["O", 0.4332, 0.4608, 0.6561], ["O", 0.9296, 0.5857, 0.4927], ["O", 0.2207, 0.9197, 0.8932], ["Mg", 0.3109, 0.6952, 0.4317], ["Mg", 0.7064, 0.0918, 0.4169], ["O", 0.9279, 0.3209, 0.8275], ["Mg", 0.5779, 0.6311, 0.4342], ["O", 0.5692, 0.9809, 0.343], ["O", 0.7896, 0.0191, 0.5802], ["Mg", 0.6948, 0.868, 0.6774], ["O", 0.4665, 0.7443, 0.3242], ["O", 0.8076, 0.543, 0.8134], ["O", 0.6313, 0.1965, 0.5532], ["O", 0.2151, 0.7599, 0.2882], ["Zr", 0.5971, 0.734, 0.9583], ["Zr", 0.2253, 0.9534, 0.3156], ["O", 0.0911, 0.9768, 0.1927], ["O", 0.3368, 0.3565, 0.944], ["O", 0.3462, 0.9301, 0.1755], ["O", 0.0192, 0.5112, 0.6918], ["O", 0.7354, 0.6973, 0.3013], ["Zr", 0.9612, 0.1094, 0.1998], ["O", 0.5458, 0.5755, 0.8661], ["O", 0.7438, 0.1269, 0.8289], ["O", 0.1115, 0.4289, 0.0217], ["Zr", 0.1221, 0.0586, 0.7892], ["Mg", 0.2725, 0.5129, 0.0036], ["O", 0.3274, 0.1345, 0.0301], ["O", 0.1572, 0.6432, 0.5063], ["O", 0.843, 0.734, 0.6594], ["O", 0.739, 0.8645, 0.8602], ["O", 0.2925, 0.0394, 0.7058], ["Zr", 0.3585, 0.7345, 0.1509], ["O", 0.6253, 0.3362, 0.9844], ["Mg", 0.8148, 0.7262, 0.4616], ["Mg", 0.0871, 0.4743, 0.5115], ["O", 0.0839, 0.0926, 0.9639], ["Mg", 0.6141, 0.8125, 0.2376], ["O", 0.0716, 0.8957, 0.6647], ["Mg", 0.0393, 0.2989, 0.6878], ["O", 0.6812, 0.4485, 0.2043], ["O", 0.8225, 0.1063, 0.0838], ["O", 0.3127, 0.8849, 0.4653], ["Zr", 0.229, 0.2449, 0.4354], ["O", 0.0216, 0.6966, 0.8365], ["O", 0.5431, 0.65, 0.1225], ["Zr", 0.0239, 0.4023, 0.1958], ["O", 0.1311, 0.3862, 0.3538], ["O", 0.6299, 0.8807, 0.0783], ["O", 0.9705, 0.5791, 0.236], ["O", 0.4466, 0.6899, 0.5501], ["Zr", 0.4294, 0.6305, 0.7292], ["O", 0.6878, 0.3653, 0.6975], ["O", 0.2768, 0.5736, 0.8318], ["Mg", 0.3107, 0.3512, 0.7392], ["O", 0.2047, 0.6901, 0.0483], ["O", 0.4897, 0.4733, 0.3905], ["Zr", 0.9645, 0.9978, 0.5204], ["O", 0.5094, 0.9657, 0.6363], ["O", 0.1038, 0.2308, 0.1629], ["O", 0.6594, 0.794, 0.5095], ["Zr", 0.4923, 0.4667, 0.2129], ["O", 0.3356, 0.5444, 0.1678], ["O", 0.8831, 0.0575, 0.3584], ["Zr", 0.4762, 0.2271, 0.9442], ["O", 0.1806, 0.3361, 0.5867]]}, "structure_after_r2scan": {"lattice_angstrom": [[10.934, -0.172, -0.016], [-0.172, 11.071, 0.075], [-0.016, 0.075, 11.065]], "sites_fractional": [["O", 0.7738, 0.6767, 0.0119], ["O", 0.4613, 0.2449, 0.7677], ["Zr", 0.9645, 0.4763, 0.891], ["O", 0.4054, 0.7897, 0.9699], ["Mg", 0.2389, 0.9026, 0.6132], ["Zr", 0.5521, 0.3743, 0.553], ["O", 0.8797, 0.4478, 0.0582], ["O", 0.8966, 0.3307, 0.5776], ["Zr", 0.7986, 0.5893, 0.166], ["O", 0.3231, 0.1239, 0.3194], ["O", 0.9764, 0.8237, 0.4564], ["Zr", 0.4108, 0.9181, 0.8139], ["Zr", 0.4829, 0.1107, 0.2252], ["O", 0.589, 0.1292, 0.0743], ["O", 0.1277, 0.0796, 0.4471], ["Zr", 0.7845, 0.197, 0.6711], ["Mg", 0.0533, 0.6897, 0.354], ["O", 0.3883, 0.2544, 0.5256], ["Zr", 0.0235, 0.7029, 0.63], ["O", 0.2965, 0.7781, 0.7233], ["Zr", 0.1882, 0.2518, 0.9894], ["Zr", 0.5018, 0.87, 0.4826], ["Mg", 0.8441, 0.7223, 0.8458], ["Mg", 0.2128, 0.9932, 0.0542], ["O", 0.1792, 0.2391, 0.8002], ["Zr", 0.8273, 0.4897, 0.6303], ["O", 0.5373, 0.7854, 0.7779], ["O", 0.9879, 0.1213, 0.6714], ["Zr", 0.6985, 0.015, 0.9642], ["O", 0.6772, 0.5243, 0.5289], ["O", 0.5219, 0.0362, 0.8871], ["Zr", 0.1953, 0.7354, 0.8855], ["O", 0.643, 0.1972, 0.2893], ["Mg", 0.4647, 0.1303, 0.6357], ["O", 0.8889, 0.2853, 0.2319], ["O", 0.4648, 0.2946, 0.1742], ["Zr", 0.7159, 0.2748, 0.1389], ["Mg", 0.6564, 0.4466, 0.851], ["O", 0.4346, 0.4624, 0.6563], ["O", 0.9282, 0.5876, 0.492], ["O", 0.2207, 0.9199, 0.8948], ["Mg", 0.3071, 0.6966, 0.4315], ["Mg", 0.7069, 0.0919, 0.4174], ["O", 0.9325, 0.3224, 0.828], ["Mg", 0.5728, 0.6301, 0.4369], ["O", 0.5697, 0.9773, 0.3421], ["O", 0.787, 0.0199, 0.5796], ["Mg", 0.6937, 0.8692, 0.6786], ["O", 0.4654, 0.7424, 0.3246], ["O", 0.8079, 0.5416, 0.8147], ["O", 0.6303, 0.1973, 0.5515], ["O", 0.212, 0.7625, 0.2886], ["Zr", 0.5952, 0.7337, 0.9598], ["Zr", 0.2245, 0.9544, 0.3154], ["O", 0.0899, 0.9803, 0.1936], ["O", 0.3431, 0.3578, 0.9579], ["O", 0.3481, 0.9342, 0.1784], ["O", 0.0199, 0.5151, 0.6921], ["O", 0.7376, 0.6965, 0.3003], ["Zr", 0.9598, 0.1116, 0.1993], ["O", 0.5447, 0.576, 0.8661], ["O", 0.7472, 0.1251, 0.8251], ["O", 0.1132, 0.4288, 0.0164], ["Zr", 0.1231, 0.0579, 0.7881], ["Mg", 0.2771, 0.5121, 0.0055], ["O", 0.3247, 0.1348, 0.0295], ["O", 0.1547, 0.6431, 0.5069], ["O", 0.8444, 0.7297, 0.6595], ["O", 0.7401, 0.8649, 0.8602], ["O", 0.2962, 0.04, 0.707], ["Zr", 0.3553, 0.7336, 0.1538], ["O", 0.6304, 0.335, 0.9809], ["Mg", 0.8126, 0.7231, 0.4641], ["Mg", 0.0786, 0.4718, 0.5067], ["O", 0.0828, 0.0906, 0.9602], ["Mg", 0.6177, 0.8126, 0.2395], ["O", 0.071, 0.8984, 0.6639], ["Mg", 0.0407, 0.299, 0.6896], ["O", 0.6815, 0.4489, 0.203], ["O", 0.8215, 0.1061, 0.0834], ["O", 0.3121, 0.8855, 0.4647], ["Zr", 0.2265, 0.2459, 0.4308], ["O", 0.0222, 0.6948, 0.8381], ["O", 0.5374, 0.6486, 0.1222], ["Zr", 0.0266, 0.4049, 0.1901], ["O", 0.129, 0.3857, 0.3509], ["O", 0.6309, 0.8795, 0.0787], ["O", 0.9732, 0.5779, 0.2373], ["O", 0.4424, 0.6898, 0.5508], ["Zr", 0.4246, 0.6292, 0.7309], ["O", 0.6895, 0.3638, 0.6972], ["O", 0.2761, 0.5784, 0.8389], ["Mg", 0.3145, 0.3283, 0.7024], ["O", 0.2011, 0.687, 0.0541], ["O", 0.4927, 0.4674, 0.391], ["Zr", 0.9633, 0.9981, 0.5212], ["O", 0.5112, 0.9627, 0.6362], ["O", 0.1049, 0.2338, 0.1593], ["O", 0.6599, 0.7941, 0.5096], ["Zr", 0.4909, 0.466, 0.2134], ["O", 0.331, 0.5421, 0.1746], ["O", 0.8839, 0.0596, 0.3594], ["Zr", 0.4758, 0.2286, 0.9456], ["O", 0.1739, 0.3367, 0.579]]}, "run_times": ["r²SCAN and HSE06 on the channel's crystal in our DFT code (8 atoms): 26 s on 16 vCPUs (Intel Xeon).", "melt, quench and vibrations of the glass with PET-MAD, 6 runs (104 atoms): 2,075 to 2,590 s each on 4 vCPUs (AMD EPYC).", "r²SCAN relaxation of the glass in our DFT code, 6 runs (104 atoms): 105 to 315 s each on 16 vCPUs (AMD EPYC, Intel Xeon).", "levels of the glass in our DFT code, once with HSE06 and twice with dielectric-dependent PBE0, 6 runs (104 atoms): 206 to 474 s each on 16 vCPUs (AMD EPYC, Intel Xeon).", "melt and quench of the insulator on the channel with PET-MAD, 10 runs (221 atoms): 810 to 1,587 s each on 16 vCPUs (AMD EPYC, Intel Xeon).", "r²SCAN relaxation of the stack in our DFT code, 10 runs (221 atoms): 81 to 308 s each on 16 vCPUs (AMD EPYC, Intel Xeon)."]}